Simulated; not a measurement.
{"formula": "WO(PO4)", "space_group": "Pna2_1", "property": "refractive index and optical absorption", "method": {"name": "r²SCAN+U by independent particles, moved to HSE06's gap, without excitons, local fields, phonons or spin–orbit coupling", "program": "dft", "known_error": "We have no test on magnets, and in our tests on 54 other crystals with direct gaps over 1.2 eV, it missed the refractive index measured below the gap by 3% on average."}, "notes": ["In a magnet one shift for all transitions is crude, and those within an ion's own shell, which colour many such crystals, are missing. If p, d or f levels of W form a band edge, spin–orbit coupling mixes them, which can brighten a weak or forbidden transition, though not one that parity forbids.", "Spin–orbit coupling, which is left out, may change the gap and this spectrum.", "The onsets share the error of HSE06's gap. In our one test on a magnet of a 4d or 5d metal HSE06's gap was about 2 eV wider than the measured one, and in 44 magnetic insulators of 3d metals it missed by 0.7 eV on average.", "Coordinates of k are in the reciprocal axes of the conventional cell.", "The remaining notes are on the crystal's structure and ground state.", "A real form can lie above another if it is made at high pressure or temperature. DFT can also misrank two forms, as r²SCAN puts rutile above anatase, and hcp Co above bcc.", "The gap in r²SCAN+U may be too narrow, but a U on Mo or W can also open a gap in a crystal that is really a metal.", "The magnetic orders were compared without spin–orbit coupling, which is strong on W, and can change which is lowest.", "r²SCAN+U can choose the wrong magnetic order, or give one to a crystal that really has none.", "A U can give moments to a compound with one d electron that really has none, as it does the metal SrVO₃, and VO₂, whose ions really pair."], "caution": "Some of these results are doubtful; see the notes after them.", "values": {"refractive_index_at_long_wavelengths": 2.09, "electronic_permittivity": 4.36, "refractive_index_at_589_nm": 2.75, "refractive_index_at_589_nm_by_polarisation": {"along a": 2.45, "along b": 3.09, "along c": 2.8}, "birefringence_at_long_wavelengths": 0.21, "birefringence_at_589_nm": 0.643, "abbe_number": null, "onset_of_direct_absorption_at_1_per_μm_eV": 1.88, "onset_above_band_gap_eV": 1.08, "onset_of_direct_absorption_at_10_per_μm_eV": 2.01, "direct_absorption_at_589_nm_per_μm": 32, "efficiency_of_an_ideal_solar_cell_0.5_μm_thick_by_direct_absorption_percent": 10.9}, "structure": {"cell": {"a": 11.3, "b": 6.602, "c": 5.256}, "sites": [["W", "4a", 0.0614, 0.1677, 0], ["P", "4a", 0.1558, 0.47, 0.4924], ["O", "4a", 0.0074, 0.0213, 0.3054], ["O", "4a", 0.0868, 0.667, 0.5157], ["O", "4a", 0.1189, 0.3218, 0.7006], ["O", "4a", 0.1328, 0.371, 0.232], ["O", "4a", 0.213, 0.0133, 1.0199]], "relaxed_in": "r²SCAN+U (U = 3 eV on W)", "starting_structure": "a measured one from the Crystallography Open Database"}, "ground_state": {"method": "r²SCAN+U", "program": "dft", "energy_above_hull_meV_per_atom": 6, "magnetic_order": "ferromagnetic"}, "notes_on_the_results": {"notes": ["Every transition is moved down by 0.17 eV, which makes the least direct gap 0.83 eV, as in HSE06. The band gap in HSE06 is 0.80 eV, and without phonons nothing is absorbed between the two.", "The transition across r²SCAN+U's least direct gap, at the zone-boundary point k = (0, 0.5, 0), is weak: its Kane energy 2|p|²/m is 0.01 eV, as a mean over polarisations (0.00 along a, 0.01 along b and 0.03 along c). Several states lie at each end, and the Kane energy is summed over those at one end. The first transition at that point whose mean Kane energy is 1 eV or more lies 1.10 eV higher.", "Direct absorption that is under 1 per μm, but can still matter in a thick piece, begins at the least direct gap of 0.83 eV.", "The polarisations' onsets lie close together: their spread, from where one reaches 1 per μm to where all do, is 0.06 eV.", "Up to 8 eV, the mean ε₂, smoothed, has peaks of 5.5 at 2.1 eV and 4.5 at 5.1 eV.", "Light of 589 nm lies above the direct gap, so the index there is the real part of a complex one, which we haven't tested and which can change fast with the wavelength. The mean index doesn't rise from 656 nm to 486, where it is 2.73 and 1.48, so it has no Abbe number.", "Sunlight (AM1.5G) offers 54.7 mA/cm² above the band gap of 0.80 eV, of which a film 500 nm thick on a mirror, with no reflection at its front, absorbs 24.0. With only the radiative loss of a perfect absorber with that gap, a film's efficiency would be 10.9%.", "HSE06 can hold up moments and open a false gap in a compound of a 4d or 5d metal that is really a metal, as many ruthenates and molybdates are.", "The remaining notes are on the crystal's structure and ground state.", "The crystal lies 6 meV per atom above another structure of this formula, one from the Materials Project in space group P2_12_12_1."]}, "run_times": {"this_property": ["HSE06 single point with band energies, 2 runs (28 atoms, 16 k-points, bands at 2 k-points, spin-polarised): 3.2 to 6.4 min each on 16 vCPUs (AMD EPYC).", "PBEsol+U single point, 2 runs (28 atoms, 6 k-points, spin-polarised): 12 to 15 s each on 4 vCPUs (AMD EPYC).", "PBEsol+U search for the lowest filling of the orbitals (28 atoms, 6 k-points, spin-polarised, light settings): 57 s on 4 vCPUs (AMD EPYC).", "r²SCAN+U single point with independent-particle optics, 2 runs (28 atoms, 144 k-points, spin-polarised): 4.8 min (1 k-point for the optics, 56 empty bands) and 69 min (104 empty bands) on 16 vCPUs (Intel Xeon).", "Together these used 22 vCPU-hours."]}}